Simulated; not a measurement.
{"formula": "BiScO3", "space_group": "C2/c", "property": "infrared spectrum", "method": {"name": "r²SCAN, from the harmonic vibrations at Γ and the Born charges", "program": "dft", "known_error": "In our tests of r²SCAN on 200 measured infrared and Raman lines of 41 crystals, half of the frequencies were within 1.6% and nine in ten within 7%, soft ones worst, but no intensity was compared with a measurement."}, "notes": ["By symmetry, the optical modes are 13Ag + 14Bg, seen in Raman spectra alone; and 15Au + 15Bu, seen in infrared spectra alone.", "The lines are at their harmonic, transverse frequencies. Stability away from Γ wasn't calculated. Only some are described one by one, mostly the strongest. Intensities are areas, averaged over directions and for a mole of the formula as it's written. A relative one has the largest as 100, and is null where symmetry forbids the line. Brackets give the direction of the field that is absorbed. Only the main shares of the kinetic energy are given. A line with no motion named may still stretch bonds.", "The values leave out spin–orbit coupling.", "The remaining notes are on the crystal's structure and ground state.", "With spin–orbit coupling a gap in r²SCAN is usually too narrow, so it needn't be nearer the real one than the gap without."], "caution": "Some of these results are doubtful; see the notes after them.", "values": {"infrared_active_lines": 30, "strongest_line_cm-1": 285, "its_intensity_km_per_mol": 734, "total_intensity_km_per_mol": 5538, "highest_polar_longitudinal_frequency_cm-1": 643, "lines": [{"frequency_cm-1": 49, "symmetry": "Bg", "relative_intensity": null, "raman_active": true, "kinetic_energy": "Bi 76%, O 21%"}, {"frequency_cm-1": 247, "symmetry": "Bu (⊥ b)", "relative_intensity": 43, "raman_active": false, "kinetic_energy": "O 49%, Sc 44%"}, {"frequency_cm-1": 285, "symmetry": "Bu (⊥ b)", "relative_intensity": 100, "raman_active": false, "kinetic_energy": "Sc 73%, O 26%"}, {"frequency_cm-1": 310, "symmetry": "Bu (⊥ b)", "relative_intensity": 81, "raman_active": false, "kinetic_energy": "Sc 59%, O 40%", "motion": "stretches Sc–O"}, {"frequency_cm-1": 332, "symmetry": "Au (∥ b)", "relative_intensity": 98, "raman_active": false, "kinetic_energy": "O 58%, Sc 34%"}, {"frequency_cm-1": 353, "symmetry": "Bu (⊥ b)", "relative_intensity": 68, "raman_active": false, "kinetic_energy": "O 59%, Sc 37%", "motion": "stretches Bi–O"}, {"frequency_cm-1": 369, "symmetry": "Bu (⊥ b)", "relative_intensity": 75, "raman_active": false, "kinetic_energy": "O 70%, Sc 28%", "motion": "stretches Bi–O"}, {"frequency_cm-1": 423, "symmetry": "Au (∥ b)", "relative_intensity": 50, "raman_active": false, "kinetic_energy": "O 92%", "motion": "stretches Sc–O"}, {"frequency_cm-1": 424, "symmetry": "Bu (⊥ b)", "relative_intensity": 37, "raman_active": false, "kinetic_energy": "O 85%, Sc 15%", "motion": "stretches Sc–O"}, {"frequency_cm-1": 662, "symmetry": "Ag", "relative_intensity": null, "raman_active": true, "kinetic_energy": "O 100%", "motion": "stretches Sc–O"}], "all_absorbing_lines_cm-1": [56, 64, 76, 77, 121, 159, 209, 213, 222, 235, 247, 274, 285, 285, 310, 325, 331, 332, 353, 364, 369, 406, 423, 424, 441, 464, 507, 526, 544, 639], "their_relative_intensities": [21, 2, 0, 10, 9, 30, 5, 0, 2, 12, 43, 17, 100, 24, 81, 5, 8, 98, 68, 1, 75, 1, 50, 37, 9, 5, 33, 8, 0, 0]}, "structure": {"cell": {"a": 9.889, "b": 5.833, "c": 10.063, "beta": 108.47}, "sites": [["Bi", "8f", 0.1354, 0.1826, 0.6337], ["Sc", "4c", 0.25, 0.25, 0], ["Sc", "4e", 0, 0.2479, 0.25], ["O", "8f", 0.0809, 0.182, 0.082], ["O", "8f", 0.1474, 0.0317, 0.8344], ["O", "8f", 0.1602, 0.4642, 0.3673]], "relaxed_in": "r²SCAN", "starting_structure": "a calculated one from the Materials Project"}, "ground_state": {"method": "r²SCAN", "program": "dft", "energy_above_hull_meV_per_atom": 25, "magnetic_order": "none"}, "notes_on_the_results": {"notes": ["The second strongest line, at 332 cm⁻¹, is 98% as strong as the strongest, so a small error could make them change places.", "The Born charges, as means over directions and each element's atoms, are 4.04 for Bi, 4.07 for Sc and −2.70 for O.", "The remaining notes are on the crystal's structure and ground state.", "The crystal's relaxation began in space group Cc with 20 atoms in the primitive cell, and ended within 0.03 Å of the higher symmetry of space group C2/c.", "Without spin–orbit coupling, a wide gap in r²SCAN of an oxide of Bi is typically within about 10% of the measured edge of absorption."]}, "run_times": {"this_property": ["r²SCAN DFPT Γ-point phonons, permittivity and Born charges with their ground state (20 atoms, 32 k-points, 144-point k-mesh for the field's response in a reduced basis): 11 min on 16 vCPUs (AMD EPYC)."]}}